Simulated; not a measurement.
{"material": "amorphous SiO₂/largely crystalline HfO₂ with an oxide layer of 75% Ta and 25% Ga", "family": "dipole layers between amorphous silica and largely crystalline hafnia", "design": {"dopant": "Ga", "codopant": "Ta", "share": 75}, "added_cations_1e14_per_cm2": {"Ga": 1.81, "Ta": 5.44}, "method": "Learned potentials made this structure. NEP89 quenched the two films, and PET-MAD relaxed them, and then, with every mass set to 25 u, melted the middle of the stack at 5000 K, held it at 3200 K for 4.5 ps, cooled it to 1400 K in 9 ps and then to 100 K, and relaxed it. r²SCAN at 500 eV (PAW, Γ point, dipole correction) then relaxed it for up to 12 steps, towards 0.12 eV/Å. Atoms tagged 0 stayed where the potentials put them, and those tagged 2 moved as one body. The undoped stacks' and crystalline oxides' values were calculated beforehand in the DFT code, with the same PAW files. A threshold shift is the vacuum step of a blank, which is the same stack with a layer of HfO₂, less this stack's.", "check_against_measurements": "This method missed its check: for six elements, differences between mean shifts were 0.32 V off, where 0.25 was allowed and predicting no change gives 0.44. That supports a large change's direction, and not its size. The other quantities are unchecked. No measured shift was compared for Ga.", "limits": "There is no silicon channel, gate metal or fixed charge, and the layer was put at the interface by hand. The potentials have no explicit long-range electrostatics. PET-MAD's energies favour large dipoles more than r²SCAN's do, so it probably exaggerates differences between layers. The slab's free faces can set its gap. The melt's height is fixed by an assumed volume for each oxide, which the added thickness mostly repeats.", "note": "This is one small glass. Its step scatters from glass to glass by 0.6 to 1.2 V, depending on the layer, so only the mean of many is a prediction. A state's shares are as the DFT code divides it among the atoms, and another division would give other shares.", "zero_of_the_shifts": "The blank only adds HfO₂ to HfO₂, which should shift nothing, yet its vacuum step lies 0.26 ± 0.05 V from that of the stack with no layer, for an unknown cause. So the zero of these shifts is unsure by about that much, and those from the blank were mostly more negative than the measured ones. This layer's mean shift is negative from the blank and positive from the stack with no layer, so the calculation doesn't show which way it moves a threshold.", "threshold_shift_of_all_cells_V": {"mean": -0.124, "standard_error": 0.075, "cells": 127, "mean_from_the_stack_with_no_layer": 0.145}, "r2SCAN": {"vacuum_step_hafnia_less_silica_eV": -2.618, "slab_gap_eV": 3.558, "highest_filled_state_shares": {"Si": 0.03, "O": 0.95, "Hf": 0.0, "Ta": 0.0, "Ga": 0.01}, "lowest_empty_state_shares": {"Si": 0.0, "O": 0.33, "Hf": 0.04, "Ta": 0.61, "Ga": 0.02}, "threshold_shift_V": 0.216, "largest_force_left_eV_per_angstrom": 0.102, "dopants": {"Ga": {"effective_coordination_number": 3.97, "oxygen_bond_angstrom": 1.834, "share_of_its_oxygens_on_Si": 0.38, "share_of_its_oxygens_on_Hf": 0.25}, "Ta": {"effective_coordination_number": 4.62, "oxygen_bond_angstrom": 1.921, "share_of_its_oxygens_on_Si": 0.21, "share_of_its_oxygens_on_Hf": 0.5}}, "Si_O_Si_bridges": 44, "oxygens_on_one_Si": 8, "O_O_bonds": 0}, "structure_from_the_learned_potentials": {"cell_angstrom": [10.5, 10.5, 30.0], "elements": "Si O O O O O Si Si Si O O Si O O O O Si O Si O O Si Si O O O Si O O Si O O Si Si O Si O Si O O Si Si Si O O O O O Si O O O O O O O O O Si O O O Si O Si O Si O O O Si O Hf Hf Hf O O O O O O O O O O O O Hf Hf Hf O O Hf Hf Hf O Hf Hf O Hf Hf O O O O O Hf O O O Hf Hf O Hf O O O Hf O Hf O O O O O O O O Hf O O O O O O Hf Hf Hf O Hf O O O O O O Ta O O O O O O Ta O Ga Ga O O O O O O Ta Ta O Ta Ta O O", "tags": "11100010111010010101100000010100011110001100100101010010101101101001010122221122211221111112112221212121112211112111221221111222221221212221112211111111111111111111111111", "positions_angstrom": [[9.542, 5.376, 11.534], [8.828, 5.481, 10.118], [4.066, 10.102, 9.921], [1.648, 9.165, 5.876], [3.771, 7.743, 5.498], [7.476, 1.032, 6.139], [0.107, 3.028, 12.772], [8.667, 5.42, 8.552], [7.372, 6.726, 13.209], [1.492, 0.497, 15.388], [5.94, 6.196, 12.639], [5.131, 8.196, 6.285], [8.208, 0.259, 11.905], [7.151, 5.95, 8.432], [3.136, 3.356, 7.441], [2.445, 5.272, 14.584], [9.757, 3.975, 6.529], [0.316, 6.334, 11.616], [4.71, 3.02, 7.413], [5.846, 3.757, 11.48], [1.965, 4.174, 9.754], [0.182, 9.459, 6.492], [2.316, 7.725, 6.194], [6.136, 0.165, 8.161], [9.752, 8.157, 6.154], [8.655, 4.036, 7.718], [6.038, 0.501, 6.601], [1.774, 9.006, 10.869], [9.465, 2.635, 5.724], [2.629, 3.829, 11.229], [4.958, 1.707, 6.475], [1.26, 6.576, 5.775], [10.224, 6.617, 6.339], [3.354, 8.96, 10.851], [4.253, 9.486, 15.036], [5.142, 2.604, 10.557], [7.659, 8.163, 12.566], [5.891, 5.716, 7.443], [1.317, 1.88, 8.742], [0.708, 3.971, 7.246], [5.661, 10.421, 9.704], [5.083, 4.834, 12.455], [0.189, 0.71, 8.901], [9.818, 6.382, 7.911], [6.503, 9.292, 10.525], [0.458, 9.828, 8.067], [9.933, 0.17, 5.776], [5.932, 1.216, 10.671], [9.016, 1.282, 6.492], [10.397, 1.448, 12.811], [6.062, 6.858, 6.269], [10.355, 0.458, 10.422], [9.345, 1.273, 8.113], [4.539, 5.926, 8.334], [3.762, 7.531, 10.185], [2.402, 7.455, 7.804], [9.796, 3.777, 11.61], [9.585, 5.311, 5.601], [9.824, 0.219, 11.93], [3.607, 5.028, 11.784], [4.741, 8.423, 7.855], [3.918, 8.957, 12.375], [7.121, 9.587, 12.016], [5.104, 2.772, 8.957], [4.541, 9.922, 13.487], [5.697, 9.625, 5.778], [1.774, 3.389, 8.312], [1.643, 3.426, 12.449], [5.662, 4.224, 6.843], [4.926, 4.335, 14.024], [3.788, 7.325, 8.611], [6.089, 10.1, 13.159], [4.431, 4.473, 24.062], [7.931, 9.726, 24.081], [6.18, 1.809, 22.966], [7.931, 0.694, 22.688], [10.406, 3.415, 16.851], [4.651, 2.121, 18.658], [6.182, 8.432, 24.45], [4.432, 3.22, 22.478], [7.934, 8.475, 22.495], [8.306, 7.679, 18.597], [2.025, 8.087, 16.471], [6.178, 5.621, 24.495], [6.177, 0.375, 24.502], [1.352, 9.947, 18.642], [6.156, 2.048, 20.956], [0.656, 9.782, 16.739], [4.337, 8.322, 20.319], [2.418, 6.006, 19.021], [6.195, 7.648, 20.804], [4.431, 0.693, 22.68], [9.616, 6.128, 19.077], [1.128, 3.172, 20.281], [4.43, 9.728, 24.077], [0.93, 0.694, 22.681], [0.93, 4.475, 24.068], [7.62, 3.434, 20.392], [4.433, 8.473, 22.494], [4.374, 8.57, 16.948], [7.929, 4.473, 24.066], [0.672, 4.734, 19.086], [2.68, 0.378, 24.498], [4.651, 9.636, 18.867], [7.399, 10.234, 19.47], [2.547, 5.06, 17.18], [2.682, 7.063, 22.975], [9.677, 3.181, 24.441], [9.73, 2.219, 20.539], [9.694, 0.452, 17.38], [4.56, 3.236, 20.367], [0.957, 8.753, 20.341], [9.684, 8.434, 24.451], [7.97, 8.613, 20.371], [1.722, 2.211, 18.558], [2.796, 9.736, 20.638], [7.931, 5.949, 22.682], [9.68, 1.812, 22.97], [3.978, 7.218, 18.554], [9.682, 7.064, 22.976], [2.682, 5.622, 24.496], [2.624, 7.185, 20.808], [9.767, 9.871, 20.373], [9.7, 7.357, 20.826], [2.75, 1.926, 20.81], [2.682, 3.182, 24.433], [0.926, 3.221, 22.484], [9.682, 0.377, 24.502], [2.681, 1.81, 22.964], [7.93, 3.222, 22.481], [5.238, 4.235, 16.977], [9.68, 5.622, 24.496], [0.932, 5.946, 22.682], [8.612, 5.69, 17.2], [0.931, 8.472, 22.494], [8.977, 0.81, 19.115], [0.931, 9.728, 24.077], [6.181, 7.064, 22.974], [6.179, 3.18, 24.435], [3.102, 0.553, 19.082], [2.894, 4.45, 20.214], [6.008, 4.49, 19.982], [4.432, 5.946, 22.677], [2.681, 8.434, 24.448], [3.594, 2.537, 11.022], [10.332, 5.958, 15.412], [3.312, 1.009, 15.424], [9.992, 3.587, 14.181], [7.631, 3.326, 16.068], [0.84, 7.301, 18.863], [5.334, 1.491, 16.061], [10.169, 9.325, 12.591], [3.32, 10.495, 17.081], [6.139, 2.637, 17.215], [3.784, 0.888, 13.589], [1.714, 3.382, 17.142], [0.767, 8.038, 12.02], [4.386, 6.713, 15.852], [8.852, 4.912, 20.317], [9.537, 8.534, 16.226], [6.398, 8.422, 16.82], [8.513, 5.691, 12.758], [7.609, 2.388, 18.602], [4.045, 4.94, 15.595], [8.022, 7.525, 16.572], [2.964, 2.857, 15.841], [9.258, 4.282, 15.768], [1.488, 6.766, 15.173], [1.509, 7.779, 13.712], [7.502, 6.773, 14.856]]}, "structure_after_r2SCAN": {"cell_angstrom": [10.5, 10.5, 30.0], "elements": "Si O O O O O Si Si Si O O Si O O O O Si O Si O O Si Si O O O Si O O Si O O Si Si O Si O Si O O Si Si Si O O O O O Si O O O O O O O O O Si O O O Si O Si O Si O O O Si O Hf Hf Hf O O O O O O O O O O O O Hf Hf Hf O O Hf Hf Hf O Hf Hf O Hf Hf O O O O O Hf O O O Hf Hf O Hf O O O Hf O Hf O O O O O O O O Hf O O O O O O Hf Hf Hf O Hf O O O O O O Ta O O O O O O Ta O Ga Ga O O O O O O Ta Ta O Ta Ta O O", "tags": "11100010111010010101100000010100011110001100100101010010101101101001010122221122211221111112112221212121112211112111221221111222221221212221112211111111111111111111111111", "positions_angstrom": [[9.537, 5.268, 11.533], [8.839, 5.437, 10.121], [4.046, 10.093, 9.897], [1.648, 9.165, 5.876], [3.771, 7.743, 5.498], [7.476, 1.032, 6.139], [0.134, 2.937, 12.739], [8.667, 5.42, 8.552], [7.407, 6.643, 13.136], [1.609, 0.489, 15.372], [5.934, 6.172, 12.62], [5.131, 8.196, 6.285], [8.272, 0.105, 11.834], [7.151, 5.95, 8.432], [3.136, 3.356, 7.441], [2.392, 4.979, 14.56], [9.757, 3.975, 6.529], [0.298, 6.23, 11.687], [4.71, 3.02, 7.413], [5.873, 3.731, 11.446], [1.976, 4.164, 9.758], [0.182, 9.459, 6.492], [2.316, 7.725, 6.194], [6.136, 0.165, 8.161], [9.752, 8.157, 6.154], [8.655, 4.036, 7.718], [6.038, 0.501, 6.601], [1.758, 8.916, 10.824], [9.465, 2.635, 5.724], [2.647, 3.782, 11.211], [4.958, 1.707, 6.475], [1.26, 6.576, 5.775], [10.224, 6.617, 6.339], [3.338, 8.943, 10.818], [4.308, 9.442, 14.987], [5.163, 2.566, 10.541], [7.776, 8.003, 12.373], [5.891, 5.716, 7.443], [1.317, 1.88, 8.742], [0.708, 3.971, 7.246], [5.645, 10.39, 9.684], [5.104, 4.798, 12.409], [0.189, 0.71, 8.901], [9.818, 6.382, 7.911], [6.486, 9.23, 10.463], [0.458, 9.828, 8.067], [9.933, 0.17, 5.776], [5.931, 1.167, 10.674], [9.016, 1.282, 6.492], [10.385, 1.367, 12.836], [6.062, 6.858, 6.269], [10.416, 0.425, 10.433], [9.345, 1.273, 8.113], [4.539, 5.926, 8.334], [3.792, 7.517, 10.187], [2.402, 7.455, 7.804], [9.804, 3.668, 11.579], [9.585, 5.311, 5.601], [9.886, 0.121, 11.927], [3.611, 4.986, 11.786], [4.741, 8.423, 7.855], [3.896, 8.979, 12.339], [7.184, 9.441, 11.923], [5.104, 2.772, 8.957], [4.629, 9.862, 13.437], [5.697, 9.625, 5.778], [1.774, 3.389, 8.312], [1.662, 3.324, 12.407], [5.662, 4.224, 6.843], [4.983, 4.263, 13.974], [3.788, 7.325, 8.611], [6.191, 9.876, 13.136], [4.526, 4.418, 24.02], [8.026, 9.67, 24.038], [6.276, 1.753, 22.924], [8.026, 0.638, 22.646], [10.446, 3.45, 16.843], [4.726, 2.057, 18.598], [6.278, 8.376, 24.408], [4.527, 3.165, 22.436], [8.03, 8.419, 22.453], [8.388, 7.695, 18.53], [2.043, 8.143, 16.429], [6.274, 5.565, 24.453], [6.273, 0.319, 24.46], [1.44, 9.894, 18.57], [6.243, 1.994, 20.918], [0.675, 9.771, 16.664], [4.418, 8.228, 20.261], [2.468, 5.917, 19.015], [6.283, 7.59, 20.762], [4.526, 0.637, 22.638], [9.677, 6.116, 18.989], [1.225, 3.101, 20.25], [4.525, 9.672, 24.035], [1.026, 0.639, 22.639], [1.026, 4.419, 24.026], [7.698, 3.383, 20.342], [4.528, 8.417, 22.452], [4.33, 8.498, 16.903], [8.024, 4.417, 24.024], [0.699, 4.698, 19.178], [2.776, 0.322, 24.456], [4.712, 9.543, 18.824], [7.464, 10.196, 19.479], [2.555, 4.971, 17.19], [2.778, 7.008, 22.933], [9.772, 3.126, 24.399], [9.787, 2.195, 20.512], [9.77, 0.473, 17.363], [4.643, 3.141, 20.309], [1.038, 8.697, 20.279], [9.779, 8.378, 24.409], [8.054, 8.564, 20.326], [1.776, 2.151, 18.519], [2.878, 9.652, 20.592], [8.026, 5.893, 22.64], [9.775, 1.756, 22.928], [4.014, 7.131, 18.506], [9.777, 7.009, 22.934], [2.778, 5.566, 24.453], [2.707, 7.101, 20.782], [9.863, 9.83, 20.321], [9.797, 7.307, 20.772], [2.843, 1.83, 20.764], [2.777, 3.126, 24.391], [1.021, 3.166, 22.442], [9.777, 0.321, 24.46], [2.776, 1.755, 22.922], [8.025, 3.166, 22.438], [5.273, 4.234, 16.925], [9.776, 5.566, 24.454], [1.028, 5.89, 22.64], [8.685, 5.728, 17.108], [1.026, 8.416, 22.452], [9.037, 0.776, 19.094], [1.026, 9.672, 24.034], [6.277, 7.008, 22.932], [6.275, 3.124, 24.393], [3.183, 0.474, 19.04], [2.971, 4.36, 20.198], [6.061, 4.385, 19.86], [4.527, 5.891, 22.635], [2.776, 8.378, 24.406], [3.62, 2.498, 11.017], [10.527, 5.97, 15.414], [3.448, 0.953, 15.387], [10.089, 3.546, 14.158], [7.715, 3.394, 16.05], [0.929, 7.253, 18.805], [5.457, 1.503, 16.012], [10.282, 9.259, 12.642], [3.467, 10.463, 17.036], [6.228, 2.66, 17.172], [3.972, 0.869, 13.566], [1.746, 3.297, 17.089], [0.817, 7.93, 12.02], [4.008, 6.638, 15.698], [8.757, 4.968, 20.175], [9.516, 8.588, 16.153], [6.332, 8.244, 16.763], [8.481, 5.51, 12.762], [7.691, 2.345, 18.554], [4.016, 4.764, 15.51], [8.049, 7.52, 16.504], [3.068, 2.804, 15.85], [9.359, 4.322, 15.693], [1.745, 6.684, 15.15], [1.724, 7.61, 13.635], [7.556, 6.782, 14.772]]}, "run_times": ["melt and quench of 2 cells with the learned potential PET-MAD, 64 runs (170 atoms): 2,412 to 5,219 s each on 4 vCPUs (AMD EPYC, Intel Xeon).", "r²SCAN relaxation, 128 runs (170 atoms): 120 to 754 s each on 16 vCPUs (AMD EPYC, Intel Xeon).", "HSE06 single point, 4 runs (170 atoms): 473 to 785 s each on 16 vCPUs (AMD EPYC, Intel Xeon)."]}